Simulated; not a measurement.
{"formula": "C4H22Cl3O10Pr", "space_group": "P-1", "property": "band gap", "method": {"name": "HSE06, without phonons or spin–orbit coupling", "program": "our DFT code"}, "notes": ["Real 4f levels can lie within the gap, and absorb light below it.", "Coordinates of k are in the reciprocal axes of the conventional cell.", "The remaining notes are on the crystal's structure and ground state.", "Pr is calculated as trivalent, with its 4f electrons held in the core, so their moment and levels are left out. Its PAW file is pslibrary's, regenerated with an added f projector that was set by agreement with VASP.", "Pr's filled 4f level can really lie above the anions' bands, and narrow the gap greatly. Pr₂O₃'s measured optical gap is 3.9 eV (quoted by Boust et al., arXiv:2110.00400), while in our test HSE06 gave 5.3 with Pr's 4f shell frozen."], "values": {"band_gap_eV": 6.71, "gap_type": "indirect", "valence_top_at": "zone-boundary point k = (0.5, 0, 0)", "conduction_bottom_at": "Γ", "least_direct_gap_eV": 6.82, "least_direct_gap_at": "Γ"}, "structure": {"cell": {"a": 7.393, "b": 10.087, "c": 10.25, "alpha": 85.45, "beta": 85.3, "gamma": 79.24}, "sites": [["Pr", "2i", 0.2345, 0.2421, 0.2549], ["H", "2i", 0.0231, 0.2585, 0.5351], ["H", "2i", 0.0744, 0.8001, 0.2543], ["H", "2i", 0.0697, 0.431, 0.6291], ["H", "2i", 0.089, 0.5356, 0.8491], ["H", "2i", 0.0932, 0.5199, 0.1185], ["H", "2i", 0.1029, 0.9778, 0.3788], ["H", "2i", 0.1203, 0.1409, 0.6839], ["H", "2i", 0.0964, 0.2308, 0.9804], ["H", "2i", 0.1336, 0.7782, 0.8621], ["H", "2i", 0.129, 0, 0.0681], ["H", "2i", 0.1878, 0.8127, 0.7144], ["H", "2i", 0.2184, 0.0227, 0.9032], ["H", "2i", 0.2606, 0.9939, 0.464], ["H", "2i", 0.274, 0.5825, 0.4973], ["H", "2i", 0.3592, 0.2468, 0.7298], ["H", "2i", 0.3751, 0.4095, 0.5263], ["H", "2i", 0.3941, 0.504, 0.2992], ["H", "2i", 0.4162, 0.1662, 0.6041], ["H", "2i", 0.4353, 0.3537, 0.0072], ["H", "2i", 0.4345, 0.8708, 0.0577], ["H", "2i", 0.4714, 0.5925, 0.8816], ["H", "2i", 0.513, 0.9638, 0.2273], ["C", "2i", 0.08, 0.4453, 0.5219], ["C", "2i", 0.2331, 0.0427, 0.0048], ["C", "2i", 0.267, 0.479, 0.4764], ["C", "2i", 0.4224, 0.9808, 0.0475], ["O", "2i", 0.0113, 0.8438, 0.3325], ["O", "2i", 0.0448, 0.4359, 0.1402], ["O", "2i", 0.0674, 0.3216, 0.4658], ["O", "2i", 0.0824, 0.8099, 0.7778], ["O", "2i", 0.1684, 0.0455, 0.4083], ["O", "2i", 0.2119, 0.1851, 0.0192], ["O", "2i", 0.2905, 0.4627, 0.3381], ["O", "2i", 0.3551, 0.1605, 0.6924], ["O", "2i", 0.4337, 0.0323, 0.1722], ["O", "2i", 0.4524, 0.3425, 0.1011], ["Cl", "2i", 0.1631, 0.7121, 0.0775], ["Cl", "2i", 0.3676, 0.4339, 0.8033], ["Cl", "2i", 0.4404, 0.8307, 0.5874]], "relaxed_in": "r²SCAN+rVV10", "starting_structure": "a measured one from the Crystallography Open Database"}, "ground_state": {"method": "r²SCAN+rVV10", "program": "our DFT code", "energy_above_hull_meV_per_atom": 67, "band_gap_eV": 5.61, "magnetic_order_without_4f_moments": "none"}, "notes_on_the_results": {"on_the_method": {"known_error": "In our tests on 19 crystals other than halides to which it gave over 6 eV, HSE06 missed the measured gap, mostly an edge of absorption, by 0.65 eV on average, and was usually too narrow."}}, "run_times": {"this_property": ["Our DFT code, HSE06 single point with band energies (80 atoms, 8 k-points, bands at 4 k-points): 4.8 min on 32 vCPUs (AMD EPYC)."]}}